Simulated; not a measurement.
{"formula": "Mn3Al10", "space_group": "P6_3/mmc", "property": "surface energy and work function", "of": {"face": "(1 0 -1 1)", "terminations": ["Mn2Al, with 3 Al at 0.73 Å beneath it as cut", "3 Al, with 2 Al at 0.44 Å beneath it as cut"]}, "method": {"name": "r²SCAN on a slab", "program": "dft", "known_error": "In our r²SCAN tests on four faces of Fe and Ni, work functions were 0.25 to 1.0 eV too low, and Fe's mean surface energy matched measurement; other magnets' are untested."}, "notes": ["The slab was started in the crystal's magnetic order, and no other was tried at the face.", "The surface stress is rough: in our test on one face of a metal, it went from 0.8 to 1.9 N/m with the mesh and the thickness.", "The moments are sizes, for each element's outermost atoms, however deep those lie. Each is within a sphere whose radius is about 0.4 of its atom's shortest bond, so a change in that bond at the face changes the value by that alone.", "The cut breaks 32.6 Al–Al (2.70 to 2.96 Å), 19.5 Mn–Al (2.44 to 2.74 Å) and 2.6 Mn–Mn (2.65 Å) bonds per nm², for the two new faces together.", "The slab's two sides differ, so its energy and stress are their means, and any pair of numbers is in the order of the terminations.", "The slab is bare and stoichiometric. A learned potential (PET-OMat) chose its cut and starting positions, from which r²SCAN relaxed it, with its middle held. A reconstruction may have been missed, and no other thickness was tried.", "The remaining notes are on the crystal's structure and ground state.", "r²SCAN can give a metal moments that are too large, or that the real one lacks, and can choose the wrong order."], "structure": {"cell": {"a": 7.517, "c": 7.863}, "sites": [["Mn", "6h", 0.1173, 0.2346, 0.25], ["Al", "2a", 0, 0, 0], ["Al", "6h", 0.4574, 0.9148, 0.25], ["Al", "12k", 0.2041, 0.4082, 0.5632]], "relaxed_in": "r²SCAN", "starting_structure": "a calculated one from the Materials Project", "slab": {"atoms": 78, "thickness_A": 15.0, "surface_cell": {"a": 7.52, "b": 10.88, "gamma": 69.8}}}, "values": {"mean_surface_energy_J_per_m2": 1.47, "work_function_eV": [4.07, 4.39], "mean_tensile_surface_stress_averaged_over_directions_N_per_m": 1.0, "outer_atoms_move_out_from_slab_middle_A": [{"Mn": 0.14, "Al": 0.19}, {"Al": {"least": -0.18, "greatest": -0.07}}], "moment_within_spheres_of_topmost_atoms_μB": [{"Mn": 3.67}, {"Mn": 2.94}], "their_moment_within_spheres_in_the_crystal_μB": [{"Mn": 2.35}, {"Mn": 2.35}]}, "ground_state": {"method": "r²SCAN", "program": "dft", "energy_above_hull_meV_per_atom": 0, "magnetic_order": "antiferromagnetic"}, "notes_on_the_results": {"notes": ["Another cut of this face gives 1.53 J/m², as the mean of its two sides."]}, "run_times": {"this_property": ["The learned potential PET-OMat, first guess at the structure, which DFT may not use (26 atoms): 13 s on 4 vCPUs (AMD EPYC).", "The learned potential PET-OMat, screening and relaxations of candidate slabs, 4 runs: from 32 s (at most 96 atoms, 1 face) to 98 s (at most 200 atoms, 8 faces) on 16 vCPUs, summing to 3.7 min.", "r²SCAN relaxation in a fixed cell, 4 runs (25 k-points, spin-polarised, cell with vacuum): from 5.4 min (52 atoms, 4 steps) to 60 min (78 atoms, 6 steps) on 16 vCPUs, summing to 1.9 h.", "r²SCAN single point, 7 runs (spin-polarised): from 49 s (26 atoms, 576 k-points) to 38 min (78 atoms, 64 k-points, cell with vacuum) on 16 vCPUs, summing to 1.7 h.", "Together these used 58 vCPU-hours.", "These runs were for 4 cuts of its faces together."]}}